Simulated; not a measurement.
{"series": "Permittivity and gap: perovskite SrHfO₃ with 1 Mg for Hf and 2 M for Hf in 8 formula units, in the lowest arrangement found, stress-free", "what_changes": "M", "about": "These values are gathered from the members' own records, and the series may have further members that aren't given here. A pair of members is compared in the methods that have both. The methods disagree on it if two put it in opposite orders, each by more than any stated margin, and it's otherwise too close to tell if one is within that margin. Signs are counted likewise. A percentage is null where the mean size is within the margin. Agreement between methods doesn't show that they're right.", "quantities": [{"quantity": "1000 over the mean static permittivity", "methods_and_checks": ["DFT in VASP at 0 K, in small ordered cells, from structures that the learned potential PET-MAD proposed. Each functional has its own relaxations. A ferroelectric cell's permittivity is that of one frozen domain. So a dopant or strain that makes it more polar can lower it here, and yet raise it at room temperature, by bringing the Curie point nearer. No such permittivity has a check against measurements. Of the checks against measurements that bear on such cells, r²SCAN+rVV10 passed 2 and missed 1, as the members' records say. It missed the check of changes with doping and alloying. A doped cell is one arrangement in one shape of cell, either of which can decide the sign of a change."], "members": [{"member": "Nb", "note": "As the cell repeats, its added Mg and Nb atoms form endless sheets of sites under 4 Å apart.", "r²SCAN+rVV10": 28.4, "PBEsol": 26.1, "LDA": 29.2}, {"member": "Ta", "note": "As the cell repeats, its added Mg and Ta atoms form endless sheets of sites under 4 Å apart.", "r²SCAN+rVV10": 32.1, "PBEsol": 29.6, "LDA": 32.2}], "agreement": {"margin": 0.4, "all methods": {"on_each_member's_sign": {"agree": 2, "disagree": 0}, "on_each_pair's_order": {"agree": 1, "disagree": 0}}, "PBEsol against r²SCAN+rVV10": {"on_each_member's_sign": {"agree": 2, "disagree": 0}, "on_each_pair's_order": {"agree": 1, "disagree": 0}, "mean_difference": -2.4, "mean_absolute_difference_as_percent_of_the_mean_size": 7.9, "mean_absolute_difference_in_changes_between_members_as_percent_of_their_mean_size": 5.4}, "LDA against r²SCAN+rVV10": {"on_each_member's_sign": {"agree": 2, "disagree": 0}, "on_each_pair's_order": {"agree": 1, "disagree": 0}, "mean_difference": 0.45, "mean_absolute_difference_as_percent_of_the_mean_size": 1.5, "mean_absolute_difference_in_changes_between_members_as_percent_of_their_mean_size": 18.9}}}, {"quantity": "the permittivity between fields of ±1 MV/cm along the most polarisable axis", "methods_and_checks": ["DFT in VASP at 0 K, in small ordered cells, from structures that the learned potential PET-MAD proposed. Each functional has its own relaxations. For such cells it has no check against measurements. A doped cell is one arrangement in one shape of cell, either of which can decide the sign of a change."], "members": [{"member": "Nb", "note": "As the cell repeats, its added Mg and Nb atoms form endless sheets of sites under 4 Å apart.", "r²SCAN+rVV10": 37.1, "PBEsol": 40.3, "LDA": 35.8}, {"member": "Ta", "note": "As the cell repeats, its added Mg and Ta atoms form endless sheets of sites under 4 Å apart.", "r²SCAN+rVV10": 31.9, "PBEsol": 34.5, "LDA": 31.7}], "agreement": {"margin": 1.1, "all methods": {"on_each_member's_sign": {"agree": 2, "disagree": 0}, "on_each_pair's_order": {"agree": 1, "disagree": 0}}, "PBEsol against r²SCAN+rVV10": {"on_each_member's_sign": {"agree": 2, "disagree": 0}, "on_each_pair's_order": {"agree": 1, "disagree": 0}, "mean_difference": 2.9, "mean_absolute_difference_as_percent_of_the_mean_size": 8.4, "mean_absolute_difference_in_changes_between_members_as_percent_of_their_mean_size": 11.5}, "LDA against r²SCAN+rVV10": {"on_each_member's_sign": {"agree": 2, "disagree": 0}, "on_each_pair's_order": {"agree": 1, "disagree": 0}, "mean_difference": -0.75, "mean_absolute_difference_as_percent_of_the_mean_size": 2.2, "mean_absolute_difference_in_changes_between_members_as_percent_of_their_mean_size": 21.2}}}, {"quantity": "the gap, in eV", "methods_and_checks": ["DFT in VASP at 0 K, in small ordered cells, from structures that the learned potential PET-MAD proposed. Each functional has its own relaxations, but for the hybrids and any G₀W₀, which are on the r²SCAN+rVV10 structures. Of the checks against measurements that bear on such cells, HSE06 passed 1 and missed none, as the members' records say. A doped cell is one arrangement in one shape of cell, either of which can decide the sign of a change."], "members": [{"member": "Nb", "note": "As the cell repeats, its added Mg and Nb atoms form endless sheets of sites under 4 Å apart.", "r²SCAN+rVV10": 3.49, "PBEsol": 3.07, "LDA": 3.05, "HSE06": 4.55, "dielectric-dependent hybrid": 5.02}, {"member": "Ta", "note": "As the cell repeats, its added Mg and Ta atoms form endless sheets of sites under 4 Å apart.", "r²SCAN+rVV10": 4.0, "PBEsol": 3.48, "LDA": 3.43, "HSE06": 5.06, "dielectric-dependent hybrid": 5.57}], "agreement": {"margin": 0.02, "all methods": {"on_each_member's_sign": {"agree": 2, "disagree": 0}, "on_each_pair's_order": {"agree": 1, "disagree": 0}}, "PBEsol against r²SCAN+rVV10": {"on_each_member's_sign": {"agree": 2, "disagree": 0}, "on_each_pair's_order": {"agree": 1, "disagree": 0}, "mean_difference": -0.47, "mean_absolute_difference_as_percent_of_the_mean_size": 12.6, "mean_absolute_difference_in_changes_between_members_as_percent_of_their_mean_size": 19.6}, "LDA against r²SCAN+rVV10": {"on_each_member's_sign": {"agree": 2, "disagree": 0}, "on_each_pair's_order": {"agree": 1, "disagree": 0}, "mean_difference": -0.505, "mean_absolute_difference_as_percent_of_the_mean_size": 13.5, "mean_absolute_difference_in_changes_between_members_as_percent_of_their_mean_size": 25.5}, "HSE06 against r²SCAN+rVV10": {"on_each_member's_sign": {"agree": 2, "disagree": 0}, "on_each_pair's_order": {"agree": 1, "disagree": 0}, "mean_difference": 1.06, "mean_absolute_difference_as_percent_of_the_mean_size": 28.3, "mean_absolute_difference_in_changes_between_members_as_percent_of_their_mean_size": 0.0}, "dielectric-dependent hybrid against r²SCAN+rVV10": {"on_each_member's_sign": {"agree": 2, "disagree": 0}, "on_each_pair's_order": {"agree": 1, "disagree": 0}, "mean_difference": 1.55, "mean_absolute_difference_as_percent_of_the_mean_size": 41.4, "mean_absolute_difference_in_changes_between_members_as_percent_of_their_mean_size": 7.8}}}]}